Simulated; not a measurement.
{"formula": "BaB6", "space_group": "Pm-3m", "property": "relaxed structure and ground state", "method": {"name": "optB86b-vdW", "program": "VASP 6.6.1", "in_general": "The crystal is relaxed with density functional theory in VASP, a plane-wave PAW code, using optB86b-vdW, a nonlocal van der Waals functional, with spin. DFT starts from a learned potential's guess (PET-MAD or PET-OMat) where that lies near the starting structure, and from the starting structure too where the guess goes far. A few collinear magnetic orders are tried wherever a moment survives, and the relaxation keeps the starting symmetry unless such an order lowers it. All this is at 0 K, for perfectly ordered crystals, without zero-point energy, spin–orbit coupling or a Hubbard U. VASP gives the energies, forces and stresses, and our own optimiser moves the atoms and the cell, with the stress corrected for the finite cutoff."}, "structure": {"cell": {"a": 4.26}, "sites": [["Ba", "1a", 0, 0, 0], ["B", "6f", 0.2042, 0.5, 0.5]], "relaxed_in": "optB86b-vdW", "starting_structure": "a measured one from the Crystallography Open Database", "before_relaxation": {"space_group": "Pm-3m", "cell": {"a": 4.268}, "sites": [["Ba", "1a", 0, 0, 0], ["B", "6f", 0.207, 0.5, 0.5]]}}, "values": {"volume_Å3_per_atom": 11.04, "density_g_per_cm3": 4.34, "formation_energy_eV_per_atom": -0.47, "band_gap_eV": 0.0, "magnetic_order": "none"}, "measured": ["Measured at an unlisted temperature: a = 4.268 Å (Comptes Rendus Hebdomadaires des Seances de l'Academie des Sciences 234, 2621, 1952; COD 1009052). The relaxed volume is 0.6% smaller. In the measured cell, the relaxed fractional coordinates put every atom within 0.02 Å of its measured place."], "notes_on_the_results": {"notes": ["Relaxed BaB₆: space group Pm-3m, 7 atoms in the primitive cell, 11.04 Å³ per atom, 4.34 g/cm³", "Neighbours: Ba has 24 B at 3.14 Å. B has 5 B (1 at 1.74 and 4 at 1.78 Å) and 4 Ba at 3.14 Å.", "Formation energy: −0.470 eV per atom, from bcc Ba (space group Im-3m) and α-rhombohedral B (space group R-3m).", "Magnetism: no moments survive from a start with parallel spins.", "Band gap (optB86b-vdW): none, as the valence and conduction bands overlap, by at least 0.05 eV. The density of states at the Fermi level, averaged over about 0.1 eV, is 0.03 per eV per atom."]}, "run_times": {"this_calculation": ["VASP, optB86b-vdW single point, 2 runs (7 atoms): 12 s (54 k-points, spin-polarised, light settings) and 18 s (256 k-points) on 16 vCPUs.", "The learned potential PET-OMat, finite-difference Hessian to precondition DFT's relaxation, 2 runs (7 atoms): 10 to 11 s each on 4 vCPUs (AMD EPYC).", "VASP, optB86b-vdW relaxation, 2 runs (7 atoms): 34 s (256 k-points, 3 steps) and 2.9 min (128 k-points, 4 steps) on 16 vCPUs (AMD EPYC).", "VASP, optB86b-vdW single point with band energies (7 atoms, 250 k-points, bands at 324 k-points): 53 s on 16 vCPUs (AMD EPYC).", "Together these used 79 vCPU-minutes."]}}